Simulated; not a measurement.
{"formula": "FrLiMgSe2", "space_group": "I-4m2", "property": "relaxed structure and formation energy", "method": {"name": "r²SCAN+rVV10", "program": "dft", "known_error": "On compounds with a large volume per atom in our tests, it missed measured formation enthalpies by 0.06 eV per atom and volumes by 1.7% on average."}, "notes": ["A learned potential took the relaxation's first steps, and DFT finished it. No distortion of lower symmetry was looked for, except any that an order of spins or orbitals brings, so the crystal may be unstable against one.", "The values with spin–orbit coupling rest on a further run, with no atom moved. All the others leave it out.", "The hull is built from a list of measured and predicted phases of these elements, in the same method. Most of those were relaxed by a learned potential and then loosely by DFT, which in a few left the potential's cell as it was.", "Our list of phases has no other structure of this formula, so none was compared.", "Nearly all the compounds of Fr from which the hull is built are copies of like elements' compounds, so a missing competing phase is likelier than usual.", "Francium has no stable isotope, so this crystal is radioactive.", "The gap in r²SCAN+rVV10 is typically 20 to 30% too narrow, by our tests.", "With spin–orbit coupling a gap in r²SCAN+rVV10 is usually too narrow, so it needn't be nearer the real one than the gap without."], "structure": {"cell": {"a": 4.352, "c": 14.761}, "sites": [["Fr", "2a", 0, 0, 0], ["Li", "2c", 0, 0.5, 0.25], ["Mg", "2d", 0, 0.5, 0.75], ["Se", "4e", 0, 0, 0.3447]], "relaxed_in": "r²SCAN+rVV10", "before_relaxation": {"source": "a guess, made by putting other elements into another crystal's structure, with its cell estimated from like compounds, by learned potentials and a fit to DFT's volumes", "space_group": "I-4m2", "cell": {"a": 4.391, "c": 14.874}, "sites": [["Fr", "2a", 0, 0, 0], ["Li", "2c", 0, 0.5, 0.25], ["Mg", "2d", 0, 0.5, 0.75], ["Se", "4e", 0, 0, 0.3459]]}}, "values": {"formation_energy_eV_per_atom": -1.506, "energy_above_hull_meV_per_atom": 0, "band_gap_eV": 3.21, "gap_is_direct": false, "least_direct_gap_eV": 3.23, "density_g_per_cm3": 4.9, "volume_Å3_per_atom": 27.96, "magnetic_order": "none", "formation_energy_with_spin_orbit_eV_per_atom": -1.506, "band_gap_with_spin_orbit_eV": 3.07, "least_direct_gap_with_spin_orbit_eV": 3.07, "dimensions_of_bonding": 3, "is_polar": false, "nearest_neighbours_Å": {"Li–Se": 2.59, "Mg–Se": 2.59, "Fr–Se": 3.84}, "neighbours": {"Fr": "8 Se at 3.84 Å [FrSe₈ cube]", "Li": "4 Se at 2.59 Å [LiSe₄ tetrahedron, angles 107 to 115°]", "Mg": "4 Se at 2.59 Å [MgSe₄ tetrahedron, angles 107 to 115°]", "Se": "2 Li at 2.59 Å, 2 Mg at 2.59 Å and 4 Fr at 3.84 Å"}, "shortest_distances_of_other_pairs_Å": {"Li–Mg": 3.08}, "lowest_mixture_of_other_formulas": [{"formula": "Fr2MgSe2", "space_group": "Ibam", "share_of_atoms": 0.5, "formation_energy_eV_per_atom": -1.441, "structure_is_by_analogy": true}, {"formula": "Li2Se", "space_group": "Fm-3m", "share_of_atoms": 0.3, "formation_energy_eV_per_atom": -1.42, "structure_is_from": "the Materials Project"}, {"formula": "MgSe", "space_group": "Fm-3m", "share_of_atoms": 0.2, "formation_energy_eV_per_atom": -1.473, "structure_is_from": "the Materials Project"}], "energy_above_that_mixture_meV_per_atom": -65}, "notes_on_the_results": {"notes": ["Through its 4 Se, Li shares edges with 4 Mg, and corners with 4 Li (Li–Se–Li 115°). Through its 4 Se, Mg shares edges with 4 Li, and corners with 4 Mg (Mg–Se–Mg 115°). That count leaves out Fr.", "The formation energy is relative to bcc Fr (a calculated form, as the solid has never been made), bcc Li, hcp Mg and trigonal Se.", "The relaxed crystal is itself among the listed phases, one built by analogy with a form of CsLiMgSe₂.", "No moments survive from a start with parallel spins.", "The band gap is indirect, from a point near k = (0.17, 0.17, 0) to Γ. The least direct gap lies at Γ. Here k is in the reciprocal axes of the conventional cell."]}, "run_times": {"relaxation_and_ground_state": ["The learned potential PET-MAD, first guess at the structure, which DFT may not use (5 atoms): 10 s on 4 vCPUs (AMD EPYC).", "r²SCAN+rVV10 single point, 3 runs (5 atoms): from 15 s (75 k-points) to 27 s (75 k-points, spin-polarised) on 4 vCPUs (Intel Xeon), summing to 60 s.", "r²SCAN+rVV10 relaxation (5 atoms, 75 k-points, 6 steps): 79 s on 4 vCPUs (Intel Xeon).", "r²SCAN+rVV10 single point with band energies, 2 runs (5 atoms, 64 k-points): 24 s (bands at 10 k-points) and 31 s (bands at 55 k-points) on 4 vCPUs (Intel Xeon).", "r²SCAN+rVV10+SOC single point with band energies (5 atoms, 75 k-points, bands at 9 k-points): 34 s on 4 vCPUs (Intel Xeon).", "r²SCAN+rVV10+SOC single point with band energies (5 atoms, 75 k-points, with a search for the band edges over many further k-points): 57 s on 16 vCPUs (Intel Xeon).", "Together these used 31 vCPU-minutes."]}}